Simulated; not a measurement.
{"formula": "Tm2Te5O13", "space_group": "P-1", "property": "band gap under pressure", "method": {"name": "r²SCAN+rVV10, from cells of slightly less and more volume with the shape and atoms relaxed, at 0 K", "program": "our DFT code", "known_error": "In our tests of r²SCAN on nine mostly stiff crystals without moments, the gap's dE/d ln V was on average 1.0 eV from the measured one and its dE/dP 7 meV per GPa, though a soft crystal's error per GPa can be many times that; none of those tests used our PAW files with 4f in the core."}, "notes": ["Its molecules, chains or layers are only weakly bound to one another, so the modulus, and any slope per GPa, is rough.", "With 4f held in the core, the band edges are those of the other electrons, and the real crystal may have a 4f level between them.", "The slopes leave out spin–orbit coupling, which can change them.", "The remaining notes are on the crystal's structure and ground state.", "Tm is calculated as trivalent, with its 4f electrons held in the core, so their moment and levels are left out. Its PAW file is pslibrary's, regenerated with an added f projector that was set by agreement with VASP.", "Tm's empty 4f level may really lie below the conduction band, and narrow the gap.", "The gap in r²SCAN+rVV10 is usually too narrow, unless a real 4f level lies inside it.", "The ground state's values with spin–orbit coupling are our DFT code's without it, plus the changes that VASP finds in r²SCAN, since our DFT code can't add it with our PAW files that hold 4f electrons in the core."], "caution": "Some of these results are doubtful; see the notes after them.", "structure": {"cell": {"a": 6.841, "b": 8.54, "c": 10.423, "alpha": 88.52, "beta": 86.6, "gamma": 74.87}, "sites": [["Tm", "2i", 0.0011, 0.2631, 0.2625], ["Tm", "2i", 0.4484, 0.4698, 0.3195], ["Te", "2i", 0.1272, 0.3481, 0.6048], ["Te", "2i", 0.1579, 0.8053, 0.1358], ["Te", "2i", 0.2724, 0.3962, 0.981], ["Te", "2i", 0.2915, 0.8803, 0.4704], ["Te", "2i", 0.4357, 0.9051, 0.8029], ["O", "2i", 0.0421, 0.3511, 0.065], ["O", "2i", 0.0579, 0.82, 0.5354], ["O", "2i", 0.0638, 0.2682, 0.7803], ["O", "2i", 0.0649, 0.0179, 0.1939], ["O", "2i", 0.1261, 0.4915, 0.3962], ["O", "2i", 0.2347, 0.4993, 0.6841], ["O", "2i", 0.3119, 0.7351, 0.7901], ["O", "2i", 0.3288, 0.2259, 0.2783], ["O", "2i", 0.3357, 0.7379, 0.2692], ["O", "2i", 0.337, 0.5132, 0.1156], ["O", "2i", 0.3442, 0.9851, 0.6232], ["O", "2i", 0.4592, 0.1919, 0.0172], ["O", "2i", 0.4675, 0.6715, 0.4984]], "relaxed_in": "r²SCAN+rVV10", "starting_structure": "a measured one from the Crystallography Open Database"}, "values": {"gap_slope_with_pressure_meV_per_GPa": -33.0, "gap_slope_with_log_volume_eV": 1.64, "least_direct_gap_slope_with_log_volume_eV": null, "hydrostatic_bulk_modulus_GPa": 49.8}, "ground_state": {"method": "r²SCAN+rVV10", "program": "our DFT code", "energy_above_hull_meV_per_atom": 3, "band_gap_eV": 3.34, "band_gap_with_spin_orbit_eV": 3.31, "magnetic_order_without_4f_moments": "none"}, "notes_on_the_results": {"notes": ["With 2% less and more volume (steps of 0.02 in ln V), and the shape and atoms relaxed, the pressure changes by +1.07 and −0.92 GPa, which is a bulk modulus of 49.8 GPa. Each 1% of volume changes a by 0.20%, b by 0.34% and c by 0.45%, and the angles too.", "The r²SCAN+rVV10 gap changes by −34 meV when squeezed and by +32 meV when stretched, so dE/d ln V is 1.64 eV and dE/dP is −33.0 meV per GPa.", "The least direct gap changes by −14 meV when squeezed and by +5 meV when stretched. Those make no single slope. The squeezed side alone gives a dE/d ln V of 0.71 eV and the stretched side 0.27, and neither counts as a result."]}, "run_times": {"this_property": ["Our DFT code, r²SCAN+rVV10 relaxation in a fixed cell, 11 runs (40 atoms, 72 k-points): from 47 s (1 step) to 4.0 min (9 steps) on 16 vCPUs, summing to 26 min.", "Our DFT code, r²SCAN+rVV10 single point with band energies, 3 runs (40 atoms, 18 k-points, bands at 52 k-points): 35 to 38 s each on 16 vCPUs (Intel Xeon), summing to 1.8 min.", "Together these used 7.4 vCPU-hours."]}}